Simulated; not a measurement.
{"formula": "Ca4HfN4", "space_group": "P-1", "property": "effective masses", "method": {"name": "r²SCAN without spin–orbit coupling or phonons, as the bare bands' conductivity masses, averaged over each edge's carriers at 300 K", "program": "The DFT code and BoltzTraP2 26.3.1", "known_error": "In our tests against HSE06 with spin–orbit coupling, r²SCAN's mean masses were 8% off for the electrons of 12 semiconductors and 13% off for the holes of nine, which were mostly too light."}, "notes": ["A carrier's mass is the harmonic mean over directions.", "The distance to the next band is the least at one k-point, among the states within 0.1 eV of the edge.", "Coordinates of k are in the reciprocal axes of the conventional cell.", "The remaining notes are on the crystal's structure and ground state.", "The gap in r²SCAN is typically 20 to 30% too narrow, by our tests."], "values": {"electron_mass_mₑ": 0.45, "electron_masses_by_direction_mₑ": {"at 9° from [1−10]": 0.38, "at 14° from [111]": 0.43, "at 11° from [11−1]": 0.58}, "electron_density_of_states_mass_mₑ": 0.44, "effective_density_of_conduction_states_at_300_K_per_cm3": 7.3e+18, "conduction_bottom_at": "Γ", "distance_to_the_next_conduction_band_eV": 0.74, "hole_mass_mₑ": 2.7, "hole_masses_by_direction_mₑ": {"at 12° from [1−10]": 1.6, "at 5° from [110]": 2.7, "at 11° from the normal to the ab plane": 9.0}, "hole_density_of_states_mass_mₑ": 3.1, "effective_density_of_valence_states_at_300_K_per_cm3": 1.4e+20, "valence_top_at": "zone-boundary point k = (0.5, 0.5, 0.5)", "distance_to_the_next_valence_band_eV": 0.07}, "structure": {"cell": {"a": 6.095, "b": 6.099, "c": 9.253, "alpha": 84.8, "beta": 70.78, "gamma": 68.45}, "sites": [["Ca", "2i", 0.0407, 0.2462, 0.4032], ["Ca", "2i", 0.2639, 0.2444, 0.9924], ["Ca", "2i", 0.3099, 0.7311, 0.8075], ["Ca", "2i", 0.4505, 0.2635, 0.5738], ["Hf", "2i", 0.1062, 0.7192, 0.2367], ["N", "2i", 0.0741, 0.4878, 0.802], ["N", "2i", 0.1848, 0.0155, 0.6159], ["N", "2i", 0.3029, 0.5141, 0.3779], ["N", "2i", 0.3061, 0.8459, 0.0477]], "relaxed_in": "r²SCAN", "starting_structure": "a calculated one from the Materials Project"}, "ground_state": {"method": "r²SCAN", "program": "dft", "energy_above_hull_meV_per_atom": 0, "magnetic_order": "none"}, "run_times": {"this_property": ["r²SCAN single point with band energies, 3 runs (18 atoms, 32 k-points): from 11 s (bands at 99 k-points) to 23 s (bands at 320 k-points) on 16 vCPUs (AMD EPYC), summing to 53 s.", "r²SCAN single point with band energies, 2 runs (18 atoms, 32 k-points): 3 s (bands at 264 k-points) and 3 s (bands at 300 k-points) on one H100 GPU.", "BoltzTraP2, band interpolation and Boltzmann transport (18 atoms, 6 bands, 623 irreducible k-points): 6 s on 4 vCPUs (AMD EPYC).", "Together these used 15 vCPU-minutes and 7 s of an H100."]}}